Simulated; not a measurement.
{"material": "amorphous In₅₁Ge₂₂Si₁₄Zn₁₃ oxide", "nominal_atomic_percent": {"Ge": 8.41, "In": 19.5, "O": 61.76, "Si": 5.35, "Zn": 4.97}, "how_its_cells_were_made": "The learned potential PET-MAD-S 1.6 cooled 6 melts of about 102 atoms (starting temperature 3100 to 3700 K) at 68 to 82 K/ps, with its pressure corrected to DFT's, to 45% of their starting temperature, and then to 300 K in a few ps. VASP, in r²SCAN+rVV10 without spin, then relaxed each glass's atoms and volume at 0 K. Springs kept the hot anions from pairing. So fast a quench leaves more disorder than a real glass has, and the composition may really crystallise or unmix.", "cell": "Number 4 of 6. One cell's values scatter about the glass's.", "atoms_in_the_cell": {"Ge": 8, "In": 20, "O": 63, "Si": 6, "Zn": 5}, "structure": {"method": "A learned potential's quench, last relaxed in r²SCAN+rVV10 by our DFT code.", "cubic_cell_side_angstrom": 10.943, "positions_angstrom": {"Ge": [[2.69, 6.23, 10.11], [6.06, 2.59, 2.32], [8.22, 1.69, 8.22], [4.66, 4.43, 8.34], [4.94, 7.79, 4.86], [8.42, 9.53, 9.76], [6.88, 7.28, 8.77], [2.37, 1.8, 4.8]], "In": [[0.97, 1.0, 1.4], [2.04, 9.45, 3.95], [10.66, 9.82, 6.26], [0.38, 8.46, 1.1], [10.92, 0.23, 9.3], [3.44, 10.18, 6.76], [8.96, 2.97, 0.49], [10.8, 6.74, 4.41], [8.44, 6.94, 2.01], [4.44, 10.58, 2.56], [8.34, 4.69, 8.72], [10.43, 2.74, 6.38], [2.99, 9.62, 10.37], [0.93, 3.2, 9.8], [2.69, 7.34, 7.0], [3.44, 3.82, 1.1], [4.72, 4.7, 4.66], [7.84, 7.18, 5.59], [5.49, 1.96, 6.19], [6.23, 5.41, 0.32]], "O": [[6.66, 8.81, 4.9], [1.27, 7.7, 3.12], [3.7, 3.13, 9.09], [2.18, 7.7, 0.01], [4.11, 8.76, 3.64], [5.21, 4.04, 6.72], [3.9, 0.5, 9.97], [10.62, 9.44, 8.22], [2.33, 10.5, 2.16], [8.56, 3.27, 7.17], [9.84, 0.31, 2.08], [2.18, 2.4, 0.48], [1.13, 6.54, 8.77], [1.36, 2.34, 3.36], [5.53, 3.58, 0.98], [4.62, 1.66, 2.41], [0.89, 4.99, 3.71], [3.91, 1.13, 7.39], [3.51, 5.83, 8.42], [4.61, 9.32, 0.81], [8.5, 10.67, 4.42], [0.96, 10.18, 10.94], [3.75, 2.82, 5.03], [6.04, 6.41, 4.57], [4.11, 5.67, 0.08], [9.75, 6.1, 7.8], [5.57, 7.9, 9.81], [9.9, 3.31, 4.38], [2.85, 9.02, 8.4], [7.77, 8.76, 8.34], [6.8, 1.06, 7.5], [3.11, 0.2, 4.74], [10.01, 4.34, 10.12], [8.79, 6.08, 4.0], [6.59, 10.26, 2.69], [3.72, 4.89, 2.83], [3.5, 6.52, 5.09], [1.14, 1.62, 5.99], [7.17, 9.62, 0.13], [8.69, 0.28, 9.67], [0.96, 6.2, 6.23], [1.69, 1.46, 8.79], [9.82, 1.04, 7.52], [0.59, 4.02, 7.76], [7.97, 4.84, 1.56], [6.91, 6.41, 7.28], [10.57, 3.55, 1.85], [6.44, 3.45, 3.85], [4.57, 8.43, 6.47], [10.61, 1.74, 10.75], [0.07, 10.37, 4.27], [9.45, 8.8, 2.64], [1.73, 9.04, 5.98], [9.7, 8.1, 5.58], [1.72, 4.91, 10.81], [6.09, 4.77, 9.22], [6.48, 7.36, 1.33], [7.84, 6.39, 9.97], [7.91, 2.74, 9.63], [10.4, 6.69, 1.51], [7.61, 1.93, 1.76], [5.87, 0.42, 4.9], [9.63, 8.52, 10.53]], "Si": [[5.93, 8.54, 0.35], [9.68, 10.25, 3.35], [0.36, 5.62, 7.62], [6.9, 10.31, 4.3], [0.22, 3.57, 3.35], [3.33, 1.52, 8.89]], "Zn": [[7.89, 0.06, 1.41], [2.52, 6.23, 3.29], [10.39, 7.67, 8.95], [8.23, 4.24, 3.55], [10.89, 5.18, 0.67]]}}, "density": {"method": "The volume that VASP's r²SCAN+rVV10 gave after the learned potential's quench.", "known_error": "It was 4% from the measured density (root mean square) in 45 oxide glasses and dense films.", "g_per_cm3": 5.55}, "thermal_conductivity": {"method": "Calculated by the harmonic theory of Allen and Feldman, in r²SCAN+rVV10 without spin, by our plane-wave PAW DFT code. That relaxed the cell's atoms again at its volume, to 0.003 eV/Å, and found its force constants by perturbation theory, at 500 eV and Γ. They were interpolated to 4×4×4 wavevectors, with the long-ranged forces of the Born charges. A mode's diffusivity sums its couplings to the others by the heat flux, and we gave that sum's delta function a Gaussian's standard deviation of 1.1 meV, which is four spacings of the lower half of the modes. The modes have Bose–Einstein statistics, and the structure is frozen at every temperature. Anharmonicity, the long free paths of sound waves, any electrons' heat and a film's interfaces are left out.", "known_error": "It usually reads low, and it failed its check on films. For about 55 bulk oxide glasses at room temperature, it gave a median 0.8 of the measured value, and 0.65 to 1.1 for eight in ten. About a quarter of those were measured as diffusivities, which we multiplied by our own heat capacities. For 19 oxide and nitride films the median was 0.8 too, but that range was 0.5 to 1.6, and it predicted the changes between one laboratory's films no better than assuming none. In–Zn and In–Ga–Zn oxides read 0.45 to 0.75, and no oxide of Hf or Zr could be checked. Other temperatures are nearly unchecked, and the cold values can be much lower still, as Si₃N₄'s was at 100 K.", "at_300_k_w_per_m_k": 0.657, "along_x_y_and_z_at_300_k_w_per_m_k": [0.681, 0.68, 0.612], "by_temperature_w_per_m_k": {"100 K": 0.387, "150 K": 0.5, "200 K": 0.574, "250 K": 0.623, "300 K": 0.657, "400 K": 0.699, "500 K": 0.723, "600 K": 0.737}}, "dielectric_response": {"method": "Perturbation theory in r²SCAN+rVV10 by our DFT code, on a shifted 2×2×2 mesh, with the ions' part from the harmonic modes at Γ. One soft mode can dominate that part in a cell.", "known_error": "These weren't themselves checked against measurements. In 356 oxide cells both constants were a median 2% above those of a method in VASP, whose static constant erred by about 25% against measured oxides. That one was 1.6 to 1.8 times too high for five of nine films with much La or Zr, and only 0.4 to 0.6 of the four highest measured constants, those of Nb₂O₅, SrTa₂O₆, LaLuO₃ and a bismuth borate.", "electronic_dielectric_constant": 3.69, "static_dielectric_constant": 12.1, "mean_born_charges_e": {"Ge": 3.46, "In": 3.27, "O": -1.95, "Si": 3.22, "Zn": 2.11}}, "run_times": ["r²SCAN+rVV10 relaxation, perturbation theory with a field and Allen–Feldman sums in our DFT code (102 atoms): 551 s on 16 vCPUs (AMD EPYC)."]}